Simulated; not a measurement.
{"formula": "RbTlHgBr4", "space_group": "P2_1/m", "property": "spin–orbit splittings at the band edges", "method": {"name": "r²SCAN with spin–orbit coupling", "program": "dft", "known_error": "In our tests on 11 semiconductors with no atom heavier than tellurium, r²SCAN's split-off energies were typically 5% under the measured ones (in Carrier and Wei, arXiv:cond-mat/0403409), while its gaps are usually too narrow, and its spin splittings have had only one test against measurement (Sakano et al., arXiv:1205.3005)."}, "notes": ["The bands, and so the gap, were made self-consistent with spin–orbit coupling, with no atom moved.", "The crystal has an inversion, which with time reversal keeps every level twofold, so no band's spins are split.", "Coordinates of k are in the reciprocal axes of the conventional cell.", "The remaining notes are on the crystal's structure and ground state.", "Without spin–orbit coupling, the gap in r²SCAN+rVV10 of a halide of Tl or Pb is typically about 10% too narrow."], "structure": {"cell": {"a": 7.592, "b": 7.435, "c": 9.1, "beta": 108.61}, "sites": [["Rb", "2e", 0.221, 0.25, 0.055], ["Tl", "2e", 0.2506, 0.25, 0.5664], ["Hg", "2e", 0.7645, 0.25, 0.2104], ["Br", "2e", 0.5728, 0.25, 0.3993], ["Br", "2e", 0.5931, 0.25, 0.9098], ["Br", "4f", -0.0186, 0.0117, 0.7256]], "relaxed_in": "r²SCAN+rVV10", "starting_structure": "a calculated one from the Alexandria database"}, "values": {"r²SCAN_gap_without_the_coupling_eV": 2.91, "r²SCAN_gap_with_the_coupling_eV": 2.81, "valence_top_at": "near k = (0.04, 0, 0.25)", "conduction_bottom_at": "near k = (0.25, 0, −0.01)", "valence_spin_splitting_meV": 0, "valence_spin_splitting_coefficient_α_eV_Å": 0, "conduction_spin_splitting_meV": 0, "conduction_spin_splitting_coefficient_α_eV_Å": 0}, "ground_state": {"method": "r²SCAN+rVV10", "program": "dft", "energy_above_hull_meV_per_atom": 33, "magnetic_order": "none"}, "notes_on_the_results": {"notes": ["Without the coupling, neither edge is a threefold level that lies clear of the other bands, so no split-off energy is given."]}, "run_times": {"this_property": ["r²SCAN single point (14 atoms, 3×3×3 k-mesh): 23 s on 4 vCPUs (Intel Xeon).", "r²SCAN single point (14 atoms, 90 k-points): 8 s on 16 vCPUs (AMD EPYC).", "r²SCAN single point with band energies, 3 runs (14 atoms, 3×3×3 k-mesh): from 6 s (bands at 30 k-points) to 14 s (bands at 76 k-points) on 16 vCPUs (AMD EPYC), summing to 27 s.", "r²SCAN single point with band energies (14 atoms, 3×3×3 k-mesh, bands at 10 k-points): 32 s on 4 vCPUs (Intel Xeon).", "r²SCAN+SOC single point with band energies (14 atoms, 3×3×3 k-mesh, with a search for the band edges over many further k-points): 20 s on 16 vCPUs (AMD EPYC).", "Together these used 18 vCPU-minutes."]}}